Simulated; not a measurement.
{"formula": "MnIr3", "space_group": "Cmmm", "property": "magnetic ground state among collinear orders", "method": {"name": "r²SCAN", "program": "dft", "known_error": "On metals of V to Ni other than oxides and halides in our tests, it told rightly whether a magnet has a net moment or is an antiferromagnet in 82 of 96, made strong magnets' net moments 14% too large on average, and gave moments to 13 of 22 that have no magnetic order. Its competing phases and elements may have used any of our builds. Put on one zero, their energies agreed within 0.13 meV per atom in nine of ten, but about one magnetic run in fifty ended in another state."}, "notes": ["The moments are spins alone, and a site's is that within a sphere whose radius is about 0.4 of its atom's shortest bond.", "A label such as Ir1 counts that element's sites, in the structure's order.", "The values with spin–orbit coupling rest on a further run, with no atom moved and the spins started along c. All the others leave it out.", "Plain r²SCAN's moments in the antiferromagnetic metals that we tested were about right where the measured ones are large, but 1 to 2 μB too high where those are about 2 μB or less. Plain r²SCAN also gives moments, small or large, to many metals that have no magnetic order."], "caution": "Some of these results are doubtful; see the notes after them.", "values": {"magnetic_order": "antiferromagnetic", "kind_of_order_is_decided_in_this_method": true, "net_moment_μB_per_formula_unit": 0.0, "site_moments_μB": {"Mn": [3.61, -3.61], "Ir1": [0.08, -0.08]}, "with_spin_orbit": {"sizes_of_spin_moments_μB": {"Mn": 3.6}}, "without_it_on_the_same_k_points": {"sizes_of_spin_moments_μB": {"Mn": 3.6}}, "list_of_orders": [{"order": "the ground state's order (spins opposed in half of the Mn–Mn pairs at 2.73 Å and all at 4.65 Å)", "energy_meV_per_magnetic_atom": -198}, {"order": "spins opposed in half of the Mn–Mn pairs at 2.73 Å and half at 4.65 Å", "energy_meV_per_magnetic_atom": -192}, {"order": "spins opposed in all of the Mn–Mn pairs at 2.73 Å and half at 4.65 Å", "energy_meV_per_magnetic_atom": -175}, {"order": "spins opposed in all of the Mn–Mn pairs at 2.73 Å and none at 4.65 Å", "energy_meV_per_magnetic_atom": -154}, {"order": "parallel spins", "energy_meV_per_magnetic_atom": 0}]}, "structure": {"cell": {"a": 5.42, "b": 7.609, "c": 2.719}, "sites": [["Mn", "2a", 0, 0, 0], ["Ir", "2b", 0.5, 0, 0], ["Ir", "4f", 0.25, 0.25, 0.5]], "relaxed_in": "r²SCAN", "starting_structure": "a calculated one from the Alexandria database"}, "ground_state": {"method": "r²SCAN", "program": "dft", "energy_above_hull_meV_per_atom": 10}, "notes_on_the_results": {"notes": ["By their coarse meshes of k-points, the list's energies can be several meV off.", "Spins are opposed in half of the Mn–Mn pairs at 2.72 Å.", "This is the lowest state found from nine collinear starts. The list's distances and energies, per Mn, are from rougher runs with fewer k-points, on the structure relaxed from parallel spins. With the two compared states relaxed and with the full k-points, this state lies 202 meV per Mn below parallel spins. The list leaves out further states, from −152 up.", "By our own fit to the orders' energies, the couplings compete. So a non-collinear order, which this search leaves out, may be lower.", "In its magnetic order, a distortion shifts atoms by up to 0.02 Å, which is averaged out in the structure that is given."]}}